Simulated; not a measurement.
{"formula": "PdSnAs", "space_group": "P2_1/c", "property": "Bader charges", "method": {"name": "r²SCAN, with Bader's analysis of the density", "program": "our DFT code", "known_error": "In our tests on over 100 crystals, our DFT code's and VASP's mean charges of an element differed by 0.01 e in the median, and by about 0.3 e at most, in perchlorates, where our DFT code's match a calculation with all the electrons."}, "notes": ["A Bader charge is not an oxidation state: in a salt it's usually smaller, and in an alloy it also counts how the atoms share the space.", "Our own script averages the atoms' charges, and gives any maximum of the density on a bond between two like atoms of a non-metal or metalloid to those atoms.", "Electrons between the atoms, as in an electride, count as an atom's unless the density has a maximum there.", "The values leave out spin–orbit coupling."], "structure": {"cell": {"a": 6.652, "b": 6.51, "c": 6.594, "beta": 120.56}, "sites": [["Pd", "4e", 0.2217, 0.0108, 0.4994], ["Sn", "4e", 0.3377, 0.6344, 0.6881], ["As", "4e", 0.1583, 0.1321, 0.826]], "relaxed_in": "r²SCAN", "starting_structure": "a calculated one from the Alexandria database"}, "values": {"mean_charges_e": {"Pd": -0.44, "Sn": 0.68, "As": -0.24}, "mean_basin_volumes_Å3": {"Pd": 18.6, "Sn": 21.4, "As": 21.4}}, "ground_state": {"method": "r²SCAN", "program": "our DFT code", "energy_above_hull_meV_per_atom": 13, "magnetic_order": "none"}, "run_times": {"this_property": ["Our DFT code, r²SCAN single point with Bader charges (12 atoms, 420 k-points): 24 s on 16 vCPUs (AMD EPYC)."]}}